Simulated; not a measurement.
{"formula": "CrNi2Ir2", "space_group": "Immm", "property": "magnetic ground state among collinear orders", "method": {"name": "r²SCAN", "program": "dft", "known_error": "On metals of V to Ni other than oxides and halides in our tests, it told rightly whether a magnet has a net moment or is an antiferromagnet in 82 of 96, made strong magnets' net moments 14% too large on average, and gave moments to 13 of 22 that have no magnetic order. Its competing phases and elements may have used any of our builds. Put on one zero, their energies agreed within 0.13 meV per atom in nine of ten, but about one magnetic run in fifty ended in another state."}, "notes": ["The moments are spins alone, and a site's is that within a sphere whose radius is about 0.4 of its atom's shortest bond.", "The values with spin–orbit coupling rest on a further run, with no atom moved and the spins started along c. All the others leave it out.", "r²SCAN puts the magnetic metals Cr, Fe and Co too low in energy beside many of their compounds, so one that has been made can seem unstable, most of all where that element is among its competing phases.", "Plain r²SCAN's moments in the antiferromagnetic metals that we tested were about right where the measured ones are large, but 1 to 2 μB too high where those are about 2 μB or less. Plain r²SCAN also gives moments, small or large, to many metals that have no magnetic order."], "caution": "Some of these results are doubtful; see the notes after them.", "structure": {"cell": {"a": 2.652, "b": 3.603, "c": 13.059}, "sites": [["Cr", "2a", 0, 0, 0], ["Ni", "4i", 0, 0, 0.2042], ["Ir", "4i", 0, 0, 0.3972]], "relaxed_in": "r²SCAN", "starting_structure": "a calculated one from the Alexandria database"}, "values": {"magnetic_order": "antiferromagnetic", "kind_of_order_is_decided_in_this_method": true, "net_moment_μB_per_formula_unit": 0.0, "site_moments_μB": {"Cr": [2.2, -2.2], "Ni": [0.3, -0.3]}, "with_spin_orbit": {"sizes_of_spin_moments_μB": {"Cr": 2.2, "Ni": 0.26}}, "without_it_on_the_same_k_points": {"sizes_of_spin_moments_μB": {"Cr": 2.21, "Ni": 0.3}}, "list_of_orders": [{"order": "the ground state's order (spins opposed in all of the Cr–Cr pairs at 2.69 Å, all at 3.56 Å and half at 6.93 Å)", "energy_meV_per_magnetic_atom": -24}, {"order": "parallel spins on Cr with Ni opposed", "energy_meV_per_magnetic_atom": 0}, {"order": "spins opposed in all of the Cr–Cr pairs at 2.69 Å, none at 3.56 Å and half at 6.93 Å", "energy_meV_per_magnetic_atom": 10.3}, {"order": "spins opposed in none of the Cr–Cr pairs at 2.69 Å, all at 3.56 Å and half at 6.93 Å", "energy_meV_per_magnetic_atom": 22}]}, "ground_state": {"method": "r²SCAN", "program": "dft", "energy_above_hull_meV_per_atom": 91}, "notes_on_the_results": {"notes": ["By their coarse meshes of k-points, the list's energies can be several meV off.", "Spins are opposed in all of the Cr–Cr pairs at 2.65 Å and in all at 3.60 Å. The spins form alternating (110) layers, 2.1 Å apart.", "This is the lowest state found from nine collinear starts. The list's distances and energies, per Cr, are from rougher runs with fewer k-points, on the structure relaxed from parallel spins. With the two compared states relaxed and with the full k-points, this state lies 45 meV per Cr below the state whose large Cr spins are parallel. The list leaves out further states, from +25 up."]}}